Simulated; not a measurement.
{"formula": "MgAs4", "space_group": "P4_12_12", "property": "point defect", "of": {"defect": "Mg vacancy"}, "method": {"name": "r²SCAN supercell at one k-point, searched from several starting structures in PBEsol, corrected for its size, and set against HSE06's band edges", "program": "VASP 6.6.1, with our DFT code for the band edges and the permittivity, and pydefect 0.10.1 for the correction"}, "notes": ["Charges from +2 to −2 were calculated, in a supercell of 80 atoms whose images lie 10.9 Å apart. There, at one mean-value k-point, away from Γ, VASP relaxed 13 defect structures with PBEsol, and then, with r²SCAN, the best at each charge that the defect held. A relaxation stops, often at its first step in the second functional, once it is predicted to gain under 4 meV more in the first or 8 meV in the second, and that gain is counted. One that runs out of steps may have up to 50 meV left. The size correction (after Kumagai and Oba) uses a static permittivity of 12.5 to 15.4 by axis.", "Two or more of the vacancy's holes can bond the anions around it in many ways, and the search began from few of those. In our tests on cations' vacancies a wider one lowered some states by over 1 eV, and changed the stable charges of 25 of 38, mostly by adding a positive one low in the gap. So at the charges that hold that many holes the energy may be too high, and a stable charge or a level may be missing or wrong.", "The remaining notes are on the crystal's structure and ground state.", "The gap in r²SCAN is typically 20 to 30% too narrow, by our tests."], "caution": "Some of these results are doubtful; see the notes after them.", "structure": {"cell": {"a": 5.435, "c": 15.895}, "sites": [["Mg", "4a", 0.1974, 0.1974, 0], ["As", "8b", 0.0205, 0.9007, 0.1251], ["As", "8b", 0.0692, 0.676, 0.7975]], "relaxed_in": "r²SCAN", "starting_structure": "a measured one from the Crystallography Open Database"}, "values": {"host_band_gap_eV": 1.47, "stable_charges": [0, -1, -2], "further_charges_may_be_stable": true, "transition_levels": [{"charges": "0/-1", "above_valence_band_eV": null, "below_conduction_band_eV": null}, {"charges": "-1/-2", "above_valence_band_eV": 0.49, "below_conduction_band_eV": 0.98}], "formation_energy_with_fermi_level_at_valence_band_top_eV": {"0": 2.37, "-1": 2.53, "-2": 3.02}, "formation_energy_with_fermi_level_in_mid_gap_eV": 1.55, "growth_for_these_energies": {"favours_the_defect": "most", "chemical_potentials_from_elements_at_0_K_eV": {"Mg": -1.53}, "in_equilibrium_with": ["elemental As"]}, "opposite_growth": {"chemical_potentials_from_elements_at_0_K_eV": {"Mg": -1.28}, "in_equilibrium_with": ["solid Mg₃As₂ from the Materials Project"], "adds_to_formation_energy_eV": 0.25}, "unpaired_electrons": {"0": 0, "-1": 1, "-2": 0}}, "ground_state": {"method": "r²SCAN", "program": "our DFT code", "energy_above_hull_meV_per_atom": 0, "magnetic_order": "none"}, "notes_on_the_results": {"notes": ["Aligned by the mean electrostatic potential, HSE06's valence-band top lies 0.19 eV below r²SCAN's, and its conduction-band bottom 0.14 eV above r²SCAN's, whose gap is 1.14 eV with the supercell's settings. Unless it is said below, a deep level stays put while those edges move, so its depth changes by that edge's shift.", "At a charge of 0 and −1 the hole has a wide orbital made of the band's own states, so that hole's energy is counted from the valence-band top, and moves with it from r²SCAN to HSE06. It isn't clear whether one of its orbitals shifts with a band edge from r²SCAN to HSE06, which leaves its donor level and its acceptor level unsettled.", "At a charge of 0, its 6 nearest As (at first 2.73 to 2.96 Å away) move about 0.1 Å inwards. At a charge of −1, with one unpaired electron and 61% of the atoms' spin on four As, its 6 nearest As (at first 2.73 to 2.96 Å away) move about 0.1 Å inwards. At a charge of −2, its 6 nearest As (at first 2.73 to 2.96 Å away) move about 0.1 Å inwards.", "The following capture's numbers are only for information, and aren't settled, since a carrier has a wide orbital, which so small a cell confines. At a charge of −1 the defect can capture an electron from the conduction-band bottom, which frees 0.98 eV. The atoms then move, by 1.6 amu^½ Å in mass-weighted distance, and give 0.08 eV to phonons, so the emission peaks at 0.90 eV. Of that relaxation, 0.02 eV is the correction for the cell's size, mostly for the ions' polarisation beyond it. The motion and its forces are only those within the cell. They relax too little within the cell for the phonons' energy to be told from noise, but by a classical estimate the band is 0.15 eV wide at half its height at 300 K. As it came, that energy is 22 meV, for a Huang–Rhys factor of 3.7, which is only for information. The two states' parabolas cross 2.5 eV up, which is the classical barrier to capture without light. Any error in HSE06's gap passes into these energies.", "These numbers aren't settled, and are only for information. Counted from the valence-band top, the runs put the level (0/−1) at 0.16 eV."], "on_the_method": {"known_error": "This sort of defect wasn't checked systematically, but donors' levels deeper than 0.1 eV were 0.4 eV from measured ones on average, and anion vacancies' 0.6 eV; formation energies were 0.5 eV off for Schottky and Frenkel pairs, nearly all in halides, and a like calculation of neutral oxygen vacancies was 0.8 eV off."}}, "run_times": {"this_property": ["Our DFT code, r²SCAN single point (20 atoms, 18 k-points): 17 s on 4 vCPUs (Intel Xeon).", "Our DFT code, HSE06 single point with band energies (20 atoms, 36 k-points, bands at 3 k-points): 4.5 min on 16 vCPUs (Intel Xeon).", "Our DFT code, r²SCAN single point with band energies (20 atoms, 36 k-points, bands at 4 k-points): 36 s on 4 vCPUs (Intel Xeon).", "Our DFT code, r²SCAN DFPT Γ-point phonons, permittivity and Born charges with their ground state (20 atoms, 50 k-points, further k-points of its own for the field's response): 3.2 min on 16 vCPUs (AMD EPYC).", "pydefect, finite-size charge corrections, 14 runs: 1 to 3 s each on 4 vCPUs (AMD EPYC), summing to 31 s.", "Its runs, timed or not, include those on the perfect crystal, and any on an element, but not those behind its hull of competing phases."]}}